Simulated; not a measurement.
{"formula": "Sr2O(CN2)", "space_group": "R-3m", "property": "effective masses", "method": {"name": "r²SCAN without spin–orbit coupling or phonons, as the bare bands' conductivity masses, averaged over each edge's carriers at 300 K", "program": "The DFT code and BoltzTraP2 26.3.1", "known_error": "In our tests against HSE06 with spin–orbit coupling, r²SCAN's mean masses were 8% off for the electrons of 12 semiconductors and 13% off for the holes of nine, which were mostly too light."}, "notes": ["A carrier's mass is the harmonic mean over directions.", "The distance to the next band is the least at one k-point, among the states within 0.1 eV of the edge.", "Coordinates of k are in the reciprocal axes of the conventional cell.", "The remaining notes are on the crystal's structure and ground state.", "The gap in r²SCAN is typically 20 to 30% too narrow, by our tests."], "values": {"electron_mass_mₑ": 0.81, "electron_masses_by_direction_mₑ": {"in the ab plane": 0.65, "along c": 1.6}, "electron_density_of_states_mass_mₑ": 1.9, "effective_density_of_conduction_states_at_300_K_per_cm3": 6.7e+19, "conduction_bottom_at": "zone-boundary point k = (0.5, 0, 0.5)", "distance_to_the_next_conduction_band_eV": 1.53, "hole_mass_mₑ": 1.6, "hole_masses_by_direction_mₑ": {"in the ab plane": 1.8, "along c": 1.2}, "hole_density_of_states_mass_mₑ": 2.9, "effective_density_of_valence_states_at_300_K_per_cm3": 1.2e+20, "valence_top_at": "zone-boundary point k = (0, 0, 1.5)", "distance_to_the_next_valence_band_eV": 0.0}, "structure": {"cell": {"a": 3.806, "c": 24.217}, "sites": [["Sr", "6c", 0, 0, 0.2268], ["C", "3a", 0, 0, 0], ["O", "3b", 0, 0, 0.5], ["N", "6c", 0, 0, 0.0507]], "relaxed_in": "r²SCAN", "starting_structure": "a calculated one, made by putting other elements into a structure from the Materials Project or the Crystallography Open Database and relaxing it with the learned potential PET-OMat"}, "ground_state": {"method": "r²SCAN", "program": "dft", "energy_above_hull_meV_per_atom": 27, "magnetic_order": "none"}, "notes_on_the_results": {"notes": ["Two bands meet at the valence top."]}, "run_times": {"this_property": ["r²SCAN single point with band energies, 5 runs (6 atoms, 100 k-points): from 6 s (bands at 66 k-points) to 13 s (bands at 320 k-points) on 4 vCPUs (AMD EPYC), summing to 55 s.", "BoltzTraP2, band interpolation and Boltzmann transport (6 atoms, 3 bands, 554 irreducible k-points): 7 s on 4 vCPUs (Intel Xeon).", "Together these used 4.1 vCPU-minutes."]}}